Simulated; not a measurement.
{"formula": "Cr2AsN", "space_group": "Pmmn", "property": "relaxed structure and formation energy", "method": {"name": "r²SCAN", "program": "dft", "known_error": "On magnetic metals in our tests, it missed measured formation enthalpies by 0.08 eV per atom and volumes by 2% on average. Its competing phases and elements may have used any of our builds. Put on one zero, their energies agreed within 0.13 meV per atom in nine of ten, but about one magnetic run in fifty ended in another state."}, "notes": ["A learned potential took the relaxation's first steps, and DFT finished it. No distortion of lower symmetry was looked for, except any that an order of spins or orbitals brings, so the crystal may be unstable against one.", "The hull is built from a list of measured and predicted phases of these elements, in the same method. Most of those were relaxed by a learned potential and then loosely by DFT, which in a few left the potential's cell as it was.", "In our tests the cohesive energies of 22 transition metals missed by 0.4 eV per atom on average, and a compound carries its elements' errors in proportion.", "Our list of phases has no other structure of this formula, so none was compared.", "r²SCAN can give a metal moments that are too large, or that the real one lacks, and can choose the wrong order."], "caution": "Some of these results are doubtful; see the notes after them.", "values": {"formation_energy_eV_per_atom": -0.445, "energy_above_hull_meV_per_atom": 188, "cohesive_energy_eV_per_atom": 4.1, "band_gap_eV": 0.0, "states_at_fermi_level_per_eV_per_atom": 0.15, "unenhanced_sommerfeld_coefficient_mJ_per_K2_per_mol_of_atoms": 0.36, "density_g_per_cm3": 6.5, "volume_Å3_per_atom": 12.33, "magnetic_order": "antiferromagnetic", "kind_of_order_is_decided_in_this_method": true, "net_moment_μB_per_formula_unit": 0.0, "dimensions_of_bonding": 3, "is_polar": false, "nearest_neighbours_Å": {"Cr–N": 2.05, "Cr–As": 2.51}, "neighbours": {"Cr": "3 N (1 at 2.05 and 2 at 2.16 Å), 3 As (2 at 2.51 and 1 at 2.59 Å) and 4 Cr (1 at 2.51, 2 at 2.73 and 1 at 2.80 Å) [CrN₃As₃ octahedron, angles 79 to 99°]", "As": "6 Cr (4 at 2.51 and 2 at 2.59 Å)", "N": "6 Cr (2 at 2.05 and 4 at 2.16 Å)"}, "lowest_mixture_of_other_formulas": [{"formula": "CrAs", "space_group": "P6_3/mmc", "share_of_atoms": 0.5, "formation_energy_eV_per_atom": -0.404, "structure_is_from": "the Materials Project"}, {"formula": "CrN", "space_group": "Fm-3m", "share_of_atoms": 0.5, "formation_energy_eV_per_atom": -0.862, "structure_is_from": "the Materials Project"}], "energy_above_that_mixture_meV_per_atom": 188}, "structure": {"origin_choice": 2, "cell": {"a": 3.206, "b": 5.307, "c": 5.798}, "sites": [["Cr", "4e", 0.25, 0.0134, 0.1903], ["As", "2a", 0.25, 0.25, 0.5804], ["N", "2b", 0.25, 0.75, 0.9317]], "relaxed_in": "r²SCAN", "before_relaxation": {"source": "a calculated one from the Open Quantum Materials Database", "space_group": "Pmmn", "origin_choice": 2, "cell": {"a": 2.841, "b": 5.474, "c": 5.727}, "sites": [["Cr", "4e", 0.25, 0.0151, 0.1756], ["As", "2a", 0.25, 0.25, 0.5708], ["N", "2b", 0.25, 0.75, 0.9336]]}}, "notes_on_the_results": {"notes": ["The states at the Fermi level are averaged over about 0.1 eV. Its bands overlap so little that this average may be what gives it most of them, so they and the Sommerfeld coefficient are only rough.", "Through its 3 As and 3 N, Cr shares faces with 2 Cr, edges with 6 Cr, and corners with 12 Cr (Cr–N/As–Cr 116 to 142°).", "The formation energy is relative to antiferromagnetic bcc Cr, black As (not its usual form) and N₂ molecules.", "It has no gap, as the valence and conduction bands overlap, by at least 0.15 eV.", "Its bands, in r²SCAN, touch or overlap only slightly, and that functional can close a real gap."]}, "run_times": {"relaxation_and_ground_state": ["The learned potential PET-OMat, first guess at the structure, which DFT may not use (8 atoms): 12 s on 4 vCPUs (AMD EPYC).", "r²SCAN single point, 21 runs (8 atoms): from 8 s (108 k-points, spin-polarised) to 27 s (450 k-points, spin-polarised, light settings) on 4 vCPUs (AMD EPYC), summing to 6.4 min.", "r²SCAN single point, 27 runs (spin-polarised): from 8 s to 21 s (both of those: 16 atoms, 256 k-points, light settings) on 16 vCPUs (AMD EPYC), summing to 5.4 min.", "r²SCAN relaxation, 21 runs (spin-polarised): from 9 s (8 atoms, 400 k-points, 3 steps) to 39 s (16 atoms, 200 k-points, 8 steps) on 16 vCPUs (AMD EPYC), summing to 7.5 min.", "r²SCAN single point with band energies, 3 runs (16 atoms, 462 k-points, spin-polarised): from 15 s (bands at 27 k-points) to 57 s (bands at 658 k-points) on 16 vCPUs (AMD EPYC), summing to 1.7 min.", "Together these used 4.3 vCPU-hours."]}}